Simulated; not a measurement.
{"formula": "KNiPdBr6", "space_group": "C2", "property": "magnetic ground state among collinear orders", "method": {"name": "r²SCAN+U+rVV10 (U = 2.4 eV on Ni)", "program": "dft", "known_error": "On oxides and halides with a U in our tests, it told rightly whether a magnet has a net moment or is an antiferromagnet in 158 of 184, missed measured ordered moments by 0.3 μB on average, and gave an order to 10 of 11 that really have none. Its competing phases and elements may have used any of our builds. Put on one zero, their energies agreed within 0.13 meV per atom in nine of ten, but about one magnetic run in fifty ended in another state."}, "notes": ["The moments are spins alone, and a site's is that within a sphere whose radius is about 0.4 of its atom's shortest bond.", "A label such as Br1 counts that element's sites, in the structure's order."], "caution": "Some of these results are doubtful; see the notes after them.", "values": {"magnetic_order": "antiferromagnetic", "kind_of_order_is_decided_in_this_method": false, "net_moment_μB_per_formula_unit": 0.0, "site_moments_μB": {"Ni": [1.63, -1.63], "Pd": [0.51, -0.51], "Br1": [0.05, -0.05], "Br2": [0.18, -0.18], "Br3": [0.07, -0.07]}, "list_of_orders": [{"order": "the ground state's order (spins opposed in none of the Ni–Pd pairs at 3.77 Å, none at 3.81 Å and all of the Ni–Ni pairs at 7.19 Å)", "energy_meV_per_magnetic_atom": -0.6}, {"order": "parallel spins", "energy_meV_per_magnetic_atom": 0}, {"order": "spins opposed in none of the Ni–Pd pairs at 3.77 Å, 1/4 at 3.81 Å and none of the Ni–Ni pairs at 7.19 Å", "energy_meV_per_magnetic_atom": 1.5}, {"order": "spins opposed in all of the Ni–Pd pairs at 3.77 Å, none at 3.81 Å and all of the Ni–Ni pairs at 7.19 Å", "energy_meV_per_magnetic_atom": 2.5}, {"order": "Ni opposed to Pd (spins opposed in all of the Ni–Pd pairs at 3.77 Å, all at 3.81 Å and none of the Ni–Ni pairs at 7.19 Å)", "energy_meV_per_magnetic_atom": 9.5}]}, "structure": {"cell": {"a": 6.706, "b": 11.152, "c": 7.188, "beta": 91.88}, "sites": [["K", "2a", 0, 0, 0], ["Ni", "2b", 0, 0.3336, 0.5], ["Pd", "2b", 0, 0.6715, 0.5], ["Br", "4c", 0.1332, 0.5071, 0.7011], ["Br", "4c", 0.1774, 0.1903, 0.7159], ["Br", "4c", 0.1829, 0.8241, 0.6933]], "relaxed_in": "r²SCAN+U+rVV10 (U = 2.4 eV on Ni)", "starting_structure": "a calculated one from the Alexandria database"}, "ground_state": {"method": "r²SCAN+U+rVV10", "program": "dft", "energy_above_hull_meV_per_atom": 74}, "notes_on_the_results": {"notes": ["By their coarse meshes of k-points, the list's energies can be several meV off.", "The magnetic order is undecided, since the lowest states are too close to rank with confidence. One of them has a net moment of 3.0 μB per formula unit, and the values are for another. Spins are parallel out to 6.71 Å, and opposed in all of the Ni–Ni pairs at 7.19 Å and in all of the Pd–Pd pairs at 7.19 Å. The spins form alternating (001) layers, 7.2 Å apart.", "This is the lowest state found from 15 collinear starts. The list's distances and energies, per Ni or Pd atom, are from rougher runs with fewer k-points, on the structure relaxed from parallel spins. With the full k-points, and relaxed only where that promised a gain, this state lies 0.6 meV per Ni or Pd atom below parallel spins. Relaxing this order promised next to no gain, so its structure is the one to which the parallel start relaxed. The gap depends on the order: in r²SCAN+U+rVV10 and on the same k-points, another state, with a net moment of 3.0 μB per formula unit, has a gap that is 0.08 eV narrower. The list leaves out further states, from +2.9 up.", "The electrons with a U may settle in several states, and this is the lowest that a search found in this cell.", "The crystal has moments on Pd, which has no U, and in our tests on such compounds the gap in r²SCAN+U+rVV10 was typically a third of HSE06's."]}}